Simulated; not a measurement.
{"formula": "Y3CoC4", "space_group": "Immm", "property": "electric field gradients and quadrupole couplings", "method": {"name": "r²SCAN", "program": "dft", "known_error": "In our tests on 74 crystals, none a known magnet or with a U, 83 quadrupole couplings lay typically 10% from the measured ones, but small ones can be far off, and in four salts with nearly degenerate d orbitals Fe's Mössbauer splittings were mostly 1.6 to 3 times too large."}, "notes": ["The gradients are for atoms at rest. Vzz is the tensor's principal value of largest size. A coupling is the size of eQVzz/h, for the isotope's tabulated quadrupole moment Q (Stone, IAEA, INDC(NDS)-0833, 2021). A site's number counts its element's sites in the structure's order.", "The gradients are those of the magnetic state, whose order, uneven filling of the orbitals or slight distortion can give a site a gradient or an asymmetry that the structure's symmetry forbids. Where it makes a site's atoms differ, the largest is given. An NQR line leaves out the hyperfine field of that order, which would split it.", "The remaining notes are on the crystal's structure and ground state.", "r²SCAN puts the magnetic metals Cr, Fe and Co too low in energy beside many of their compounds, so one that has been made can seem unstable, most of all where that element is among its competing phases."], "caution": "Some of these results are doubtful; see the notes after them.", "structure": {"cell": {"a": 3.646, "b": 4.664, "c": 13.023}, "sites": [["Y", "2a", 0, 0, 0], ["Y", "4j", 0.5, 0, 0.3179], ["Co", "2c", 0.5, 0.5, 0], ["C", "8l", 0, 0.3488, 0.3725]], "relaxed_in": "r²SCAN", "starting_structure": "a calculated one from the Alexandria database"}, "values": {"sites": {"Y1": {"Vzz_1e21_V_per_m2": 5.51, "asymmetry": 0.6}, "Y2": {"Vzz_1e21_V_per_m2": -4.08, "asymmetry": 0.31}, "Co": {"Vzz_1e21_V_per_m2": 2.09, "asymmetry": 0.7, "Vzz_axis": "along a", "isotope": "59Co", "quadrupole_coupling_size_MHz": 21.3, "highest_NQR_line_MHz": 4.32}, "C": {"Vzz_1e21_V_per_m2": -2.19, "asymmetry": 0.64}}}, "ground_state": {"method": "r²SCAN", "program": "dft", "energy_above_hull_meV_per_atom": 113, "magnetic_order": "antiferromagnetic"}, "notes_on_the_results": {"notes": ["By Löwdin's projections, Co's d orbitals hold 7.66 electrons, and dxy + dx²−y² − (dxz + dyz)/2 − dz² is +0.01, with z along the axis of Vzz. These counts move charge from anions to cations, so they compare only between sites with like neighbours, and to about 0.03 electron. A positive imbalance makes Vzz more positive, but uneven p orbitals, which aren't counted, often outweigh it.", "At Y1, Y2 and C, a coarser mesh of k-points may change the gradient by up to a quarter, or by 0.04 × 10²¹ V/m² where it is small.", "The remaining notes are on the crystal's structure and ground state.", "Only some starts reach its moments, and DFT often gives such a metal moments that the real one lacks, so this one's may not be real."]}, "run_times": {"this_property": ["r²SCAN single point with electric field gradients, 2 runs (16 atoms, spin-polarised): 41 s (432 k-points) and 49 s (875 k-points) on 16 vCPUs (Intel Xeon).", "r²SCAN single point (16 atoms, 432 k-points, spin-polarised): 40 s on 16 vCPUs (Intel Xeon).", "Together these used 35 vCPU-minutes."]}}